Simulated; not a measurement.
{"formula": "Pt9Zn2In", "space_group": "P4/mmm", "property": "plasma frequency and Fermi velocity", "method": {"name": "r²SCAN", "program": "The DFT code and BoltzTraP2 26.3.1", "known_error": "In our tests on 28 metals, its plasma frequencies missed the measured ones by 13% in the median and were mostly too high, most of all in the magnets Fe and FeSn, at 1.7 and 2.6 times the measured."}, "notes": ["BoltzTraP2 interpolated the bands from 1800 irreducible k-points. The sums over the Fermi surface are at 300 K, without spin–orbit coupling. The plasma frequency is Drude's, unscreened. All electrons are taken to have one mean free path λ, which isn't calculated. Correlations that make electrons heavier are left out."], "values": {"plasma_frequency_eV": 5.31, "rms_fermi_velocity_1e5_m_per_s": 4.56, "resistivity_times_mean_free_path_1e-16_ohm_m2": 9.02, "lowest_plasma_frequency_eV": 4.67, "highest_plasma_frequency_eV": 5.61, "resistivity_times_mean_free_path_along_best_axis_1e-16_ohm_m2": 8.11, "resistivity_times_mean_free_path_along_worst_axis_1e-16_ohm_m2": 11.6}, "structure": {"cell": {"a": 3.936, "c": 11.809}, "sites": [["Pt", "1a", 0, 0, 0], ["Pt", "2e", 0, 0.5, 0.5], ["Pt", "2g", 0, 0, 0.3374], ["Pt", "4i", 0, 0.5, 0.1753], ["Zn", "2h", 0.5, 0.5, 0.3375], ["In", "1c", 0.5, 0.5, 0]], "relaxed_in": "r²SCAN", "starting_structure": "a calculated one from the Alexandria database"}, "ground_state": {"method": "r²SCAN", "program": "dft", "energy_above_hull_meV_per_atom": 6, "magnetic_order": "none"}, "notes_on_the_results": {"notes": ["The plasma frequency is 5.61 eV in the ab plane and 4.67 along c, with a root mean square of 5.31. On their own k-mesh, these sums have 0.79 states per eV and atom at the Fermi level.", "The resistivity times λ is 8.11 × 10⁻¹⁶ Ω m² in the ab plane and 11.6 along c, with a harmonic mean of 9.02."]}, "run_times": {"this_property": ["r²SCAN single point with band energies (12 atoms, 256 k-points, bands at 56 k-points): 20 s on 4 vCPUs (AMD EPYC).", "r²SCAN single point with band energies, 9 runs (12 atoms, 256 k-points): from 12 s (bands at 126 k-points) to 37 s (bands at 900 k-points) on 16 vCPUs (AMD EPYC), summing to 3.5 min.", "BoltzTraP2, band interpolation and Boltzmann transport, 5 runs (12 atoms): from 6 s (11 bands, 56 irreducible k-points) to 31 s (11 bands, 1,800 irreducible k-points) on 4 vCPUs (AMD EPYC), summing to 65 s.", "Together these used 61 vCPU-minutes."]}}